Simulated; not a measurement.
{"formula": "Tl3BS3", "space_group": "P2_1/m", "property": "phonon spectrum", "method": {"name": "harmonic phonons by finite displacements in r²SCAN", "program": "The DFT code for the forces and phonopy 4.13 for the interpolation, with our own scripts for the force constants and sums", "known_error": "In our tests of r²SCAN on insulators without moments, the highest optical frequency at Γ, without any longitudinal shift, was typically 1.3% from the measured one (91 crystals) and the entropy at 298 K 1.2% (62), with nine in ten within about 6 and 4%, but one soft polar mode was 30% too low."}, "notes": ["The force constants are from frozen waves at 8 distinct wavevectors, on a superlattice that is at least 11 Å across.", "The LO–TO splitting is from Born charges and ε∞ found by perturbation theory with r²SCAN.", "The optical frequencies at Γ are without the shift of the longitudinal modes.", "The sums over the modes are given whether or not the crystal survives to each temperature, and leave out anharmonicity and thermal expansion.", "An instability between the calculated wavevectors could be missed, as could a weak one to a uniform strain.", "The Debye temperature is that of a Debye spectrum with the same mean frequency, and can lie far from the usual one, which rests on the sound waves.", "The dispersion's lines are in the reciprocal axes of the conventional cell, and run from Γ up to the wave that doubles the primitive cell. A point with * is interpolated, which is least sure for the lowest branches, and can make a real mode imaginary. At ζ = 0 the longitudinal modes have their shift for that direction.", "Wavevectors q are in the reciprocal axes of the conventional cell.", "The vibrations are calculated without spin–orbit coupling, which can shift them with such heavy atoms.", "The remaining notes are on the crystal's structure and ground state.", "The gap in r²SCAN is typically 20 to 30% too narrow, by our tests.", "With spin–orbit coupling a gap in r²SCAN is usually too narrow, so it needn't be nearer the real one than the gap without."], "values": {"has_imaginary_modes": false, "highest_frequency_cm-1": 837, "optical_frequencies_at_gamma_cm-1": [21, 24, 26, 30, 33, 33, 39, 41, 43, 46, 46, 47, 49, 57, 65, 65, 67, 75, 79, 88, 92, 96, 102, 113, 116, 133, 145, 273, 275, 275, 278, 439, 439, 441, 443, 811, 812, 818, 831], "highest_longitudinal_frequency_at_gamma_cm-1": 837, "frequencies_at_zone_boundary_cm-1": {"q = (1/2, 0, 1/2)": [12, 22, 22, 22, 27, 28, 33, 36, 36, 41, 42, 44, 46, 47, 51, 56, 61, 67, 79, 89, 93, 97, 102, 108, 109, 124, 124, 131, 139, 141, 272, 272, 279, 280, 438, 440, 440, 443, 811, 812, 817, 818], "q = (0, 1/2, 0)": [13, 13, 17, 17, 30, 30, 33, 33, 37, 37, 41, 41, 44, 44, 50, 50, 57, 57, 65, 65, 78, 78, 90, 90, 103, 103, 130, 130, 144, 144, 275, 275, 280, 280, 440, 440, 441, 441, 813, 813, 834, 834], "q = (1/2, 0, 0)": [14, 19, 20, 23, 24, 28, 29, 30, 37, 37, 38, 38, 45, 47, 50, 50, 56, 61, 65, 69, 71, 77, 88, 101, 101, 103, 122, 131, 140, 142, 270, 272, 278, 279, 437, 440, 441, 442, 818, 820, 821, 830], "q = (1/2, 1/2, 0)": [17, 17, 22, 22, 25, 25, 32, 32, 36, 36, 41, 41, 44, 44, 52, 52, 59, 59, 63, 63, 75, 75, 90, 90, 112, 112, 129, 129, 136, 136, 273, 273, 280, 280, 438, 438, 441, 441, 820, 820, 824, 824], "q = (1/2, 1/2, 1/2)": [18, 18, 25, 25, 31, 31, 35, 35, 40, 40, 43, 43, 44, 44, 54, 54, 63, 63, 88, 88, 101, 101, 102, 102, 111, 111, 131, 131, 141, 141, 272, 272, 282, 282, 439, 439, 441, 441, 812, 812, 817, 817], "q = (0, 0, 1/2)": [19, 19, 22, 22, 25, 30, 31, 32, 36, 40, 40, 43, 44, 46, 50, 53, 63, 68, 84, 89, 90, 94, 101, 112, 116, 118, 132, 136, 136, 146, 274, 275, 276, 278, 440, 440, 441, 442, 809, 811, 818, 818], "q = (0, 1/2, 1/2)": [21, 21, 25, 25, 28, 28, 34, 34, 35, 35, 38, 38, 46, 46, 54, 54, 64, 64, 87, 87, 96, 96, 100, 100, 113, 113, 135, 135, 147, 147, 275, 275, 279, 279, 440, 440, 441, 441, 809, 809, 819, 819]}, "dispersion_cm-1": {"(ζ, 0, 0)": {"ζ = 0": [0, 0, 0, 21, 24, 26, 30, 33, 33, 39, 43, 46, 46, 47, 47, 49, 57, 65, 66, 67, 77, 79, 88, 92, 100, 113, 116, 133, 144, 145, 273, 275, 278, 284, 439, 439, 441, 443, 811, 812, 831, 834], "ζ = 1/4*": [11, 12, 20, 22, 23, 24, 25, 31, 37, 38, 39, 44, 44, 46, 48, 50, 60, 62, 64, 70, 74, 78, 88, 94, 100, 111, 117, 130, 143, 144, 270, 275, 279, 280, 438, 440, 441, 442, 814, 816, 827, 832], "ζ = 1/2": [14, 19, 20, 23, 24, 28, 29, 30, 37, 37, 38, 38, 45, 47, 50, 50, 56, 61, 65, 69, 71, 77, 88, 101, 101, 103, 122, 131, 140, 142, 270, 272, 278, 279, 437, 440, 441, 442, 818, 820, 821, 830]}, "(0, ζ, 0)": {"ζ = 0": [0, 0, 0, 21, 25, 26, 30, 33, 33, 39, 41, 43, 46, 46, 48, 49, 57, 65, 66, 67, 75, 79, 88, 96, 102, 113, 116, 130, 144, 145, 273, 275, 278, 282, 439, 439, 441, 443, 811, 818, 831, 833], "ζ = 1/4*": [6, 9, 18, 20, 22, 28, 33, 33, 33, 39, 40, 42, 45, 47, 48, 49, 56, 62, 65, 67, 76, 79, 88, 95, 98, 111, 121, 131, 144, 145, 274, 276, 277, 282, 439, 439, 441, 442, 812, 816, 833, 833], "ζ = 1/2": [13, 13, 17, 17, 30, 30, 33, 33, 37, 37, 41, 41, 44, 44, 50, 50, 57, 57, 65, 65, 78, 78, 90, 90, 103, 103, 130, 130, 144, 144, 275, 275, 280, 280, 440, 440, 441, 441, 813, 813, 834, 834]}, "(0, 0, ζ)": {"ζ = 0": [0, 0, 0, 21, 24, 26, 30, 33, 33, 39, 42, 43, 46, 46, 47, 49, 57, 65, 65, 67, 79, 88, 88, 92, 102, 113, 116, 133, 145, 148, 273, 275, 278, 278, 439, 439, 441, 443, 811, 812, 825, 831], "ζ = 1/4*": [11, 11, 23, 25, 26, 27, 30, 33, 34, 38, 43, 44, 44, 45, 49, 52, 60, 67, 79, 81, 87, 88, 98, 101, 104, 114, 121, 132, 146, 146, 273, 276, 276, 279, 439, 440, 441, 443, 810, 811, 822, 825], "ζ = 1/2": [19, 19, 22, 22, 25, 30, 31, 32, 36, 40, 40, 43, 44, 46, 50, 53, 63, 68, 84, 89, 90, 94, 101, 112, 116, 118, 132, 136, 136, 146, 274, 275, 276, 278, 440, 440, 441, 442, 809, 811, 818, 818]}}, "density_of_states": {"bin_width_cm-1": 50, "percent_of_modes": [35, 20, 16, 0, 0, 10, 0, 0, 10, 0, 0, 0, 0, 0, 0, 0, 10]}, "mean_frequency_cm-1": 193, "mean_frequency_by_element_cm-1": {"Tl": 42, "B": 613, "S": 204}, "debye_temperature_of_the_mean_frequency_K": 370, "widest_gap_cm-1": 366, "branch_groups": [{"branches": 30, "range_cm-1": [0, 148], "kinetic_energy_percent": {"Tl": 60, "S": 38}}, {"branches": 4, "range_cm-1": [270, 285], "kinetic_energy_percent": {"S": 96}}, {"branches": 4, "range_cm-1": [437, 443], "kinetic_energy_percent": {"S": 54, "B": 46}}, {"branches": 4, "range_cm-1": [809, 837], "kinetic_energy_percent": {"B": 84, "S": 16}}], "zero_point_energy_meV_per_atom": 35.8, "vibrational_free_energy_meV_per_atom": {"50 K": 33, "100 K": 23, "200 K": -9, "298 K": -50, "600 K": -219, "1000 K": -501}, "vibrational_entropy_J_per_K_mol_atoms": {"50 K": 13.0, "100 K": 23.5, "200 K": 36.6, "298 K": 45.1, "600 K": 61.3, "1000 K": 73.7}, "isochoric_heat_capacity_J_per_K_mol_atoms": {"50 K": 13.2, "100 K": 17.2, "200 K": 20.4, "298 K": 22.1, "600 K": 24.0, "1000 K": 24.6}, "isochoric_specific_heat_at_298_K_J_per_g_K": 0.215, "mean_on_site_force_constant_N_per_m": {"Tl": 27, "B": 280, "S": 132}, "rms_displacement_along_one_axis_at_298_K_Å": {"Tl": 0.208, "B": 0.161, "S": 0.189}, "rms_displacement_along_one_axis_at_0_K_Å": {"Tl": 0.05, "B": 0.067, "S": 0.068}, "rms_displacement_by_axis_at_298_K_Å": {"Tl": {"a": 0.222, "b": 0.196, "c": 0.201}, "B": {"a": 0.173, "b": 0.154, "c": 0.153}, "S": {"a": 0.197, "b": 0.164, "c": 0.21}}}, "structure": {"cell": {"a": 5.581, "b": 9.807, "c": 6.716, "beta": 97.71}, "sites": [["Tl", "2e", 0.1675, 0.25, 0.0168], ["Tl", "4f", 0.2772, 0.5517, 0.6728], ["B", "2e", 0.6102, 0.25, 0.7393], ["S", "2e", 0.3252, 0.25, 0.5713], ["S", "4f", 0.2497, 0.5881, 0.178]], "relaxed_in": "r²SCAN", "starting_structure": "a measured one from the Crystallography Open Database"}, "ground_state": {"method": "r²SCAN", "program": "dft", "energy_above_hull_meV_per_atom": 0, "magnetic_order": "none"}, "notes_on_the_results": {"notes": ["The zone's boundary is listed only where a wave doubles the cell. The softest mode there has 98% of its kinetic energy on Tl. Tl moves furthest."]}, "run_times": {"this_property": ["r²SCAN single point (14 atoms, 96 k-points): 28 s on 4 vCPUs (AMD EPYC).", "r²SCAN single point, 104 runs: from 9 s (14 atoms, 96 k-points) to 41 s (28 atoms, 48 k-points) on 16 vCPUs, summing to 41 min.", "r²SCAN DFPT permittivity and Born charges with their ground state (14 atoms, 40 k-points, further k-points of its own for the field's response): 69 s on 16 vCPUs (AMD EPYC).", "phonopy, phonon spectrum and thermal properties from given force constants (14 atoms): 4 s on 4 vCPUs (AMD EPYC).", "phonopy, phonon density of states from given force constants (14 atoms): 3 s on 4 vCPUs (AMD EPYC).", "phonopy, phonon dispersion from given force constants (14 atoms): 2 s on 4 vCPUs (AMD EPYC).", "Together these used 11 vCPU-hours."]}}